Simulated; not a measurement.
{"formula": "C4H12BKO12Sr", "space_group": "P1", "property": "relaxed structure and formation energy", "method": {"name": "r²SCAN+rVV10", "program": "dft", "known_error": "On molecular and organic crystals with hydrogen in our tests, none with a Hubbard U, it put 14 formation energies 0.1 eV per atom below their measured enthalpies, and made volumes 5% too small, on average. Its competing phases and elements may have used any of our builds. Put on one zero, their energies agreed within 0.13 meV per atom in nine of ten, but about one magnetic run in fifty ended in another state."}, "notes": ["The hull is built from a list of measured and predicted phases of these elements, in the same method. Most of those were relaxed by a learned potential and then loosely by DFT, which in a few left the potential's cell as it was.", "The formation energy leaves out zero-point energy, which matters with so much hydrogen.", "An organic compound can lie far above the hull and still keep, since its bonds change only over high barriers.", "The groups are judged by their atoms' distances, and leave out bonds to metals.", "A label such as H1 counts that element's sites, in the structure's order.", "Our list of phases has no other structure of this formula, so none was compared.", "The gap in r²SCAN+rVV10 is typically 20 to 30% too narrow, by our tests."], "structure": {"cell": {"a": 6.381, "b": 6.748, "c": 7.044, "alpha": 83.58, "beta": 73.29, "gamma": 75.94}, "sites": [["K", "1a", -0.0043, 0.0019, -0.0025], ["Sr", "1a", 0.3028, 0.4438, 0.1847], ["H", "1a", 0.0132, 0.7061, 0.723], ["H", "1a", 0.1225, 0.8542, 0.4184], ["H", "1a", 0.2246, 0.1017, 0.549], ["H", "1a", 0.3685, 0.89, 0.5892], ["H", "1a", 0.4797, 0.0238, 0.0085], ["H", "1a", 0.5181, 0.8896, 0.1905], ["H", "1a", 0.5756, 0.2024, 0.6861], ["H", "1a", 0.6183, 0.6329, 0.3975], ["H", "1a", 0.7045, 0.0041, 0.5832], ["H", "1a", 0.8285, 0.3869, 0.6942], ["H", "1a", 0.8387, 0.2712, 0.38], ["H", "1a", 0.9215, 0.7571, 0.4285], ["B", "1a", 0.8024, 0.483, 0.1463], ["C", "1a", 0.2039, 0.4005, 0.7325], ["C", "1a", 0.6, 0.6684, 0.7767], ["C", "1a", 0.7867, 0.4923, 0.8132], ["C", "1a", 0.9961, 0.5669, 0.8162], ["O", "1a", 0.0595, 0.7856, 0.3379], ["O", "1a", 0.2167, 0.9588, 0.5815], ["O", "1a", 0.2436, 0.3643, 0.5529], ["O", "1a", 0.3172, 0.3051, 0.848], ["O", "1a", 0.4233, 0.7201, 0.9099], ["O", "1a", 0.5025, 0.0314, 0.1371], ["O", "1a", 0.6008, 0.6102, 0.2695], ["O", "1a", 0.6402, 0.7533, 0.602], ["O", "1a", 0.7252, 0.1364, 0.6064], ["O", "1a", 0.7283, 0.3906, 0.9996], ["O", "1a", 0.9269, 0.3315, 0.2596], ["O", "1a", 0.9632, 0.6026, 0.0165]], "relaxed_in": "r²SCAN+rVV10", "before_relaxation": {"source": "a measured one from the Crystallography Open Database", "space_group": "P1", "cell": {"a": 6.463, "b": 6.953, "c": 7.081, "alpha": 84.52, "beta": 73.66, "gamma": 76.14}, "sites": [["K", "1a", 0, 0, 0], ["Sr", "1a", 0.3072, 0.4464, 0.1818], ["H", "1a", 0.0035, 0.6855, 0.7368], ["H", "1a", 0.1165, 0.8412, 0.4018], ["H", "1a", 0.2156, 0.0803, 0.5658], ["H", "1a", 0.3521, 0.897, 0.5688], ["H", "1a", 0.4468, 0.1191, 0.0587], ["H", "1a", 0.4757, 0.9308, 0.1418], ["H", "1a", 0.5997, 0.1891, 0.677], ["H", "1a", 0.616, 0.6107, 0.3522], ["H", "1a", 0.7204, 0.0224, 0.576], ["H", "1a", 0.828, 0.3984, 0.7065], ["H", "1a", 0.885, 0.2907, 0.3272], ["H", "1a", 0.9416, 0.7606, 0.4064], ["B", "1a", 0.8075, 0.4802, 0.1438], ["C", "1a", 0.2028, 0.402, 0.7327], ["C", "1a", 0.6049, 0.6648, 0.7802], ["C", "1a", 0.7888, 0.4922, 0.8125], ["C", "1a", 0.9964, 0.5626, 0.816], ["O", "1a", 0.0626, 0.7808, 0.3386], ["O", "1a", 0.2239, 0.9588, 0.5824], ["O", "1a", 0.2417, 0.3647, 0.5538], ["O", "1a", 0.3152, 0.3121, 0.8466], ["O", "1a", 0.4294, 0.7136, 0.9135], ["O", "1a", 0.4988, 0.0418, 0.1428], ["O", "1a", 0.6088, 0.599, 0.2702], ["O", "1a", 0.6443, 0.7514, 0.6105], ["O", "1a", 0.7244, 0.1354, 0.6022], ["O", "1a", 0.7334, 0.3907, 0.9963], ["O", "1a", 0.9367, 0.3334, 0.2507], ["O", "1a", 0.963, 0.6005, 0.0169]]}}, "values": {"formation_energy_eV_per_atom": -1.367, "energy_above_hull_meV_per_atom": 69, "cohesive_energy_eV_per_atom": 4.66, "band_gap_eV": 4.87, "gap_is_direct": true, "least_direct_gap_eV": 4.87, "density_g_per_cm3": 2.3, "volume_Å3_per_atom": 9.08, "magnetic_order": "none", "covalent_groups_of_non_metals_per_formula_unit": {"C4H4BO8": 1, "H2O": 4}, "dimensions_of_bonding": 3, "is_polar": true, "nearest_neighbours_Å": {"H–O": 0.97, "H–C": 1.09, "C–O": 1.24, "B–O": 1.45, "Sr–O": 2.53, "K–O": 2.74}, "neighbours": {"K": "8 O at 2.74 to 3.13 Å [1 more O at 3.58 Å]", "Sr": "9 O at 2.53 to 2.78 Å", "H1 and H10": "1 C at 1.09 Å", "H2 and H7": "1 O at 0.98 to 0.99 Å, facing 1 O at 1.72 to 1.74 Å (O–H···O 174°)", "H3, H4, H6, H8, H9, H11 and H12": "1 O at 0.97 to 0.98 Å, facing 1 O at 1.78 to 1.90 Å (O–H···O 162 to 177°)", "H5": "1 O at 0.97 Å, facing 1 O at 2.28 Å (O–H···O 122°)", "B": "4 O (1 at 1.45, 1 at 1.46 and 2 at 1.50 Å)", "C1 and C2": "2 O at 1.24 to 1.28 Å (124 to 125° apart) and 1 C at 1.52 to 1.53 Å", "C3 and C4": "1 H at 1.09 Å, 1 O at 1.41 Å and 2 C at 1.52 to 1.54 Å", "O1 and O6": "2 H at 0.97 to 0.99 Å (103 to 105° apart), 1 Sr at 2.60 to 2.78 Å and 1 K at 2.74 to 2.98 Å", "O2": "2 H at 0.98 Å (104° apart) and 1 K at 2.88 Å", "O3": "1 C at 1.26 Å and 1 Sr at 2.53 Å", "O4 and O5": "1 C at 1.24 to 1.26 Å, 1 Sr at 2.61 to 2.62 Å and 1 K at 2.87 to 3.13 Å", "O7": "1 H at 0.97 Å, 1 B at 1.46 Å and 1 Sr at 2.66 Å", "O8": "1 C at 1.28 Å", "O9": "2 H at 0.97 and 0.98 Å (103° apart)", "O10 and O12": "1 C at 1.41 Å, 1 B at 1.50 Å (C–O–B 109 to 110°), 1 Sr at 2.61 to 2.70 Å and 1 K at 2.74 to 2.76 Å", "O11": "1 H at 0.98 Å, 1 B at 1.45 Å, 1 Sr at 2.58 Å and 1 K at 2.92 Å"}, "shortest_distances_of_other_pairs_Å": {"K–C": 3.33, "K–B": 3.35}, "lowest_mixture_of_other_formulas": [{"formula": "H2O", "space_group": "R-3", "share_of_atoms": 0.484, "formation_energy_eV_per_atom": -1.067, "structure_is_from": "the Materials Project"}, {"formula": "K2B4O5(OH)4·H2O", "space_group": "P-1", "share_of_atoms": 0.177, "formation_energy_eV_per_atom": -1.992}, {"formula": "SrCO3", "space_group": "Pnma", "share_of_atoms": 0.161, "formation_energy_eV_per_atom": -2.512, "structure_is_from": "the Materials Project"}, {"formula": "KHCO3", "space_group": "P-1", "share_of_atoms": 0.097, "formation_energy_eV_per_atom": -1.664, "structure_is_from": "the Materials Project"}, {"formula": "C", "share_of_atoms": 0.081}], "energy_above_that_mixture_meV_per_atom": 69}, "measured": ["The calculation began from the structure of COD 7239514 (Fan et al., Journal of Materials Chemistry A, 2013, doi:10.1039/c3ta10474e)."], "notes_on_the_results": {"notes": ["DFT reaches this structure both by itself and after a learned potential has taken the relaxation's first steps. No distortion of lower symmetry was looked for, except any that an order of spins or orbitals brings, so the crystal may be unstable against one.", "Through its 9 O, Sr shares edges with 2 B. Through its 4 O, B shares edges with 2 Sr. That count leaves out K and C.", "The formation energy is relative to bcc K, fcc Sr (ferromagnetic in r²SCAN+rVV10, unlike the real metal; the moments lower that metal by about 8 meV per Sr atom), H₂ molecules, α-rhombohedral B, graphite and O₂ molecules.", "No moments survive from a start with parallel spins.", "The band gap is direct, at the zone-boundary point k = (0, 0.5, 0). Here k is in the reciprocal axes of the conventional cell."]}, "run_times": {"relaxation_and_ground_state": ["The learned potential PET-MAD, first guess at the structure, which DFT may not use (31 atoms): 18 s on 4 vCPUs (Intel Xeon).", "r²SCAN+rVV10 single point, 2 runs (31 atoms, 36 k-points, spin-polarised): 11 to 14 s each on 16 vCPUs (AMD EPYC).", "r²SCAN+rVV10 relaxation, 4 runs (31 atoms): from 16 s (3×3×3 k-mesh, 6 steps) to 33 s (36 k-points, 12 steps) on 16 vCPUs (AMD EPYC), summing to 1.7 min.", "r²SCAN+rVV10 single point with band energies, 3 runs (31 atoms, 36 k-points): from 11 s (bands at 15 k-points) to 19 s (bands at 151 k-points) on 16 vCPUs (AMD EPYC), summing to 43 s.", "Together these used 46 vCPU-minutes."]}}